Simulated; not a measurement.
{"formula": "SrCaTiNbO6", "space_group": "F-43m", "property": "magnetic moments under pressure", "method": {"name": "r²SCAN+U (U = 1.4 eV on Ti), from cells of slightly less and more volume with the shape and atoms relaxed, at 0 K", "program": "dft", "known_error": "In our tests of r²SCAN on three strongly magnetic metals, the net moment's fall with pressure was within 12% of the measured one in two of them, but three times too small in YFe₂, and in 29 crystals whose d ln m/d ln V was 1 or more, another meta-GGA found no magnetic order in half, and typically differed by a factor of two in the rest."}, "notes": ["The remaining notes are on the crystal's structure and ground state.", "r²SCAN+U can choose the wrong magnetic order, or give one to a crystal that really has none."], "caution": "Some of these results are doubtful; see the notes after them.", "values": {"log_moment_slope_with_log_volume": null, "hydrostatic_bulk_modulus_GPa": 186}, "structure": {"cell": {"a": 7.904}, "sites": [["Sr", "4a", 0, 0, 0], ["Ca", "4b", 0.5, 0.5, 0.5], ["Ti", "4c", 0.25, 0.25, 0.25], ["Nb", "4d", 0.75, 0.75, 0.75], ["O", "24g", 0.0018, 0.25, 0.25]], "relaxed_in": "r²SCAN+U (U = 1.4 eV on Ti)", "starting_structure": "a calculated one from the Materials Project"}, "ground_state": {"method": "r²SCAN+U", "program": "dft", "energy_above_hull_meV_per_atom": 53, "magnetic_order": "ferromagnetic", "kind_of_order_is_decided_in_this_method": false}, "notes_on_the_results": {"notes": ["With 2% less and more volume (steps of 0.02 in ln V), and the shape and atoms relaxed, in the same magnetic order, the pressure changes by +3.91 and −3.54 GPa, which is a bulk modulus of 186 GPa.", "The moments are too weak for a slope, at 0.032 μB per atom. From the squeezed cell to the stretched one, the integral of the spin density's size is 0.024, 0.032 and 0.049 μB per atom.", "Its elastic constants didn't settle whether the structure is mechanically stable, and these results are for it with its symmetry kept.", "The remaining notes are on the crystal's structure and ground state.", "The magnetic order is undecided, since the lowest states are too close to rank with confidence.", "The crystal comes out as a metal with its U, which suits insulators: a U favours moments, and an order of charges or orbitals that would open a gap can be missed."]}, "run_times": {"this_property": ["r²SCAN+U relaxation in a fixed cell, 3 runs (10 atoms, 9×9×9 k-mesh, spin-polarised, 3 steps): 9 to 16 s each on 16 vCPUs (AMD EPYC), summing to 38 s."]}}